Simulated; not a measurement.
{"formula": "Ba5Yb8Zn4O21", "space_group": "I4/m", "property": "Bader charges", "method": {"name": "r²SCAN, with Bader's analysis of the density", "program": "our DFT code", "known_error": "In our tests on over 100 crystals, our DFT code's and VASP's mean charges of an element differed by 0.01 e in the median, and by about 0.3 e at most, in perchlorates, where our DFT code's match a calculation with all the electrons."}, "notes": ["A Bader charge is not an oxidation state: in a salt it's usually smaller, and in an alloy it also counts how the atoms share the space.", "Our own script averages the atoms' charges, and gives any maximum of the density on a bond between two like atoms of a non-metal or metalloid to those atoms.", "The values leave out spin–orbit coupling.", "The remaining notes are on the crystal's structure and ground state.", "r²SCAN binds trivalent Yb too weakly, by about 0.6 eV for each Yb atom beyond its usual error, and divalent YbCl₂ by 0.4, in our tests against measurement. It also puts Yb's filled 4f levels too high, which narrows the gap of a compound of divalent Yb or closes it.", "Beside the open 4f shell of trivalent Ce, Eu or Yb, the gap in r²SCAN usually opens at the 4f levels, and was 4 to 8 times too narrow in our tests on five oxides.", "r²SCAN can choose the wrong magnetic order, or give one to a crystal that really has none."], "caution": "The crystal's structure or ground state is in some doubt; see the notes after the results.", "structure": {"cell": {"a": 13.624, "c": 5.646}, "sites": [["Ba", "2a", 0, 0, 0], ["Ba", "8h", 0.1403, 0.4644, 0], ["Yb", "8h", 0.1678, 0.7513, 0], ["Yb", "8h", 0.3584, 0.5883, 0], ["Zn", "8h", 0.0411, 0.2497, 0], ["O", "2b", 0, 0, 0.5], ["O", "8h", 0.0383, 0.6294, 0], ["O", "16i", 0.0481, 0.8223, 0.2502], ["O", "16i", 0.1481, 0.2572, 0.2486]], "relaxed_in": "r²SCAN", "starting_structure": "a measured one from the Crystallography Open Database"}, "values": {"mean_charges_e": {"Ba": 1.53, "Yb": 2.1, "Zn": 1.24, "O": -1.4}, "mean_basin_volumes_Å3": {"Ba": 22.7, "Yb": 12.0, "Zn": 9.3, "O": 13.2}}, "ground_state": {"method": "r²SCAN", "program": "our DFT code", "energy_above_hull_meV_per_atom": 0, "magnetic_order": "antiferromagnetic", "kind_of_order_is_decided_in_this_method": false}, "notes_on_the_results": {"notes": ["The remaining notes are on the crystal's structure and ground state.", "The magnetic order is undecided, since the lowest states are too close to rank with confidence."]}, "run_times": {"this_property": ["Our DFT code, r²SCAN single point with Bader charges (38 atoms, 81 k-points, spin-polarised): 11 min on 16 vCPUs (AMD EPYC)."]}}